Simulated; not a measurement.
{"series": "Competing phases: rutile TiO₂ with 2 Ga for Ti in 16 formula units, made neutral, in the lowest arrangement found, stress-free", "what_changes": "what makes it neutral", "about": "These values are gathered from the members' own records, and the series may have further members that aren't given here. A pair of members is compared in the methods that have both. The methods disagree on it if two put it in opposite orders, each by more than any stated margin, and it's otherwise too close to tell if one is within that margin. Signs are counted likewise. A percentage is null where the mean size is within the margin. Agreement between methods doesn't show that they're right.", "quantities": [{"quantity": "the anatase phase's energy over the rutile one's, in meV per formula unit", "methods_and_checks": ["DFT in VASP at 0 K, in small ordered cells, from structures that the learned potential PET-MAD proposed. Each functional has its own relaxations, but for HSE06, which is on the r²SCAN+rVV10 structures. Of the checks against measurements that bear on such cells, r²SCAN+rVV10 passed none and missed 1, as the members' records say. A doped cell is one arrangement in one shape of cell, either of which can decide the sign of a change. Every method here puts undoped anatase, brookite and α-PbO₂-type TiO₂ below rutile, though all three are measured to lie above it."], "members": [{"member": "1 Mo for Ti", "r²SCAN+rVV10": 34.0, "PBEsol": -24.3, "LDA": 6.9, "HSE06": -57.0}, {"member": "1 O vacancy", "r²SCAN+rVV10": 18.7, "PBEsol": -41.4, "LDA": -6.9, "HSE06": -80.2}, {"member": "1 W for Ti", "r²SCAN+rVV10": 37.9, "PBEsol": -21.3, "LDA": 9.9, "HSE06": -52.8}], "agreement": {"margin": 1.5, "all methods": {"on_each_member's_sign": {"agree": 0, "disagree": 3}, "on_each_pair's_order": {"agree": 3, "disagree": 0}}, "PBEsol against r²SCAN+rVV10": {"on_each_member's_sign": {"agree": 0, "disagree": 3}, "on_each_pair's_order": {"agree": 3, "disagree": 0}, "mean_difference": -59.2, "mean_absolute_difference_as_percent_of_the_mean_size": 196.0, "mean_absolute_difference_in_changes_between_members_as_percent_of_their_mean_size": 9.4}, "LDA against r²SCAN+rVV10": {"on_each_member's_sign": {"agree": 2, "disagree": 1}, "on_each_pair's_order": {"agree": 3, "disagree": 0}, "mean_difference": -26.9, "mean_absolute_difference_as_percent_of_the_mean_size": 89.1, "mean_absolute_difference_in_changes_between_members_as_percent_of_their_mean_size": 12.5}, "HSE06 against r²SCAN+rVV10": {"on_each_member's_sign": {"agree": 0, "disagree": 3}, "on_each_pair's_order": {"agree": 3, "disagree": 0}, "mean_difference": -93.5, "mean_absolute_difference_as_percent_of_the_mean_size": 309.7, "mean_absolute_difference_in_changes_between_members_as_percent_of_their_mean_size": 42.7}}}, {"quantity": "the α-PbO₂-type phase's energy over the rutile one's, in meV per formula unit", "methods_and_checks": ["DFT in VASP at 0 K, in small ordered cells, from structures that the learned potential PET-MAD proposed. Each functional has its own relaxations, but for HSE06, which is on the r²SCAN+rVV10 structures. Of the checks against measurements that bear on such cells, r²SCAN+rVV10 passed none and missed 1, as the members' records say. A doped cell is one arrangement in one shape of cell, either of which can decide the sign of a change. Every method here puts undoped anatase, brookite and α-PbO₂-type TiO₂ below rutile, though all three are measured to lie above it."], "members": [{"member": "1 Mo for Ti", "r²SCAN+rVV10": -21.4, "PBEsol": -16.8, "LDA": -22.7, "HSE06": -4.4}, {"member": "1 O vacancy", "r²SCAN+rVV10": 8.9, "PBEsol": 12.7, "LDA": 4.8, "HSE06": 27.7}, {"member": "1 W for Ti", "r²SCAN+rVV10": -15.4, "PBEsol": -11.9, "LDA": -17.9, "HSE06": 2.0}], "agreement": {"margin": 1.5, "all methods": {"on_each_member's_sign": {"agree": 2, "disagree": 1}, "on_each_pair's_order": {"agree": 3, "disagree": 0}}, "PBEsol against r²SCAN+rVV10": {"on_each_member's_sign": {"agree": 3, "disagree": 0}, "on_each_pair's_order": {"agree": 3, "disagree": 0}, "mean_difference": 3.97, "mean_absolute_difference_as_percent_of_the_mean_size": 26.0, "mean_absolute_difference_in_changes_between_members_as_percent_of_their_mean_size": 3.6}, "LDA against r²SCAN+rVV10": {"on_each_member's_sign": {"agree": 3, "disagree": 0}, "on_each_pair's_order": {"agree": 3, "disagree": 0}, "mean_difference": -2.63, "mean_absolute_difference_as_percent_of_the_mean_size": 17.3, "mean_absolute_difference_in_changes_between_members_as_percent_of_their_mean_size": 9.2}, "HSE06 against r²SCAN+rVV10": {"on_each_member's_sign": {"agree": 2, "disagree": 1}, "on_each_pair's_order": {"agree": 3, "disagree": 0}, "mean_difference": 17.7, "mean_absolute_difference_as_percent_of_the_mean_size": 116.4, "mean_absolute_difference_in_changes_between_members_as_percent_of_their_mean_size": 5.9}}}]}